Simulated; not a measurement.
{"formula": "Zr2Mn3Al", "space_group": "P6_3/mmc", "property": "altermagnetism and spin splitting", "method": {"name": "r²SCAN", "program": "dft", "known_error": "Its classing of a given order agreed with a second analysis for all 137 antiferromagnets in our tests, so it is as sure as the calculated order and structure."}, "notes": ["The remaining notes are on the crystal's structure and ground state.", "A non-collinear magnetic order, of which none was calculated, may be lower.", "r²SCAN can give a metal moments that are too large, or that the real one lacks, and can choose the wrong order.", "r²SCAN's large moments on Mn made several metals' volumes over 5% too large in our tests."], "caution": "The crystal's structure or ground state is in some doubt; see the notes after the results.", "structure": {"cell": {"a": 5.249, "c": 8.503}, "sites": [["Zr", "4f", "1/3", "2/3", 0.0672], ["Mn", "6h", 0.8287, 0.6574, 0.25], ["Al", "2a", 0, 0, 0]], "relaxed_in": "r²SCAN", "starting_structure": "a calculated one from the Open Quantum Materials Database"}, "values": {"is_altermagnet": false, "largest_spin_moment_within_a_sphere_μB": 3.38, "best_other_order_less_best_altermagnet_meV_per_magnetic_atom": -56}, "ground_state": {"method": "r²SCAN", "program": "dft", "energy_above_hull_meV_per_atom": 17, "magnetic_order": "antiferromagnetic", "kind_of_order_is_decided_in_this_method": false}, "notes_on_the_results": {"notes": ["In the calculated order, spins are opposed in 2/3 of the Mn–Mn pairs at 2.55 Å and in 2/3 at 2.70 Å. The real crystal's pattern can be another.", "It isn't an altermagnet, since an inversion takes one spin's atoms to the other's, which makes the two spins' bands the same at every k-point. Of the orders that were searched, the best altermagnet lies 56 meV per Mn higher. That compares the best order of each sort on the structure and k-points of the search's rougher runs, and so leaves out what each gains by relaxing.", "The remaining notes are on the crystal's structure and ground state.", "The magnetic order is undecided, since the lowest states are too close to rank with confidence.", "In its magnetic order, a distortion strains the crystal by up to 1.9% and shifts atoms by up to 0.03 Å, which is averaged out in the structure that is given."]}}